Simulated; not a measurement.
{"formula": "K2B2S7", "space_group": "C2/c", "property": "Bader charges", "method": {"name": "r²SCAN, with Bader's analysis of the density", "program": "our DFT code", "known_error": "In our tests on over 100 crystals, our DFT code's and VASP's mean charges of an element differed by 0.01 e in the median, and by about 0.3 e at most, in perchlorates, where our DFT code's match a calculation with all the electrons."}, "notes": ["Sites are numbered by element in the order of the structure's list, and are given only where an element's atoms differ by 0.05 e or more.", "A Bader charge is not an oxidation state: in a salt it's usually smaller, and in an alloy it also counts how the atoms share the space.", "Our own script averages the atoms' charges, and gives any maximum of the density on a bond between two like atoms of a non-metal or metalloid to those atoms.", "The remaining notes are on the crystal's structure and ground state.", "The gap in r²SCAN is typically 20 to 30% too narrow, by our tests."], "structure": {"cell": {"a": 14.943, "b": 6.846, "c": 11.811, "beta": 123.06}, "sites": [["K", "8f", 0.1012, 0.2307, 0.0228], ["B", "8f", 0.1164, 0.2756, 0.3512], ["S", "4e", 0, 0.4552, 0.25], ["S", "8f", 0.0773, 0.02, 0.2704], ["S", "8f", 0.1368, 0.2943, 0.5253], ["S", "8f", 0.2305, 0.3769, 0.3408]], "relaxed_in": "r²SCAN", "starting_structure": "a measured one from the Crystallography Open Database"}, "values": {"mean_charges_e": {"K": 0.85, "B": 1.66, "S": -0.72}, "charges_of_unlike_sites_e": {"S1": -1.1, "S2": -0.64, "S3": -0.66, "S4": -0.66}, "mean_basin_volumes_Å3": {"K": 21.8, "B": 3.5, "S": 28.6}}, "ground_state": {"method": "r²SCAN", "program": "our DFT code", "energy_above_hull_meV_per_atom": 0, "magnetic_order": "none"}, "run_times": {"this_property": ["Our DFT code, r²SCAN single point with Bader charges (22 atoms, 72 k-points): 17 s on 16 vCPUs (AMD EPYC)."]}}